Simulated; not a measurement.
{"formula": "Ag3SI", "space_group": "R3", "property": "spontaneous polarisation and its reversal", "method": {"name": "r²SCAN, by the Berry phase along a path from a relaxed non-polar structure, at 0 K", "program": "The DFT code, with our own scripts for that structure, the path, the branch and the barrier", "known_error": "In our tests on 22 ferroelectric phases, the polarisation at 0 K was typically 28% from the one measured at finite temperature and usually too high, by half or more in all five with barriers under 5 meV per atom. At worst it was 6.6 times the measured one in SrBi₂Ta₂O₉ and 3.5 times in Sn₂P₂S₆, or 1.9 and 2.3 times other published values, which we took up only after seeing those misses. No measurement tests the barrier or the field."}, "notes": ["The polarisation is the change from the reference, a non-polar structure halfway to the reversed crystal, on the one branch that the Berry phase follows over 6 points of a path from there to the crystal, which are interpolated and not relaxed. It is the charge that this route carries, and one that moves other atoms, or turns whole molecules, can give another size or the opposite sign.", "The reference was relaxed with its symmetry held, and is given with its own axes, origin and order of sites.", "The shifts of the crystal's sites run from the reference to the crystal, and are measured from the mean of the I atoms.", "The reference is the top of the path. Another route could be easier.", "The ideal field comes from the path's steepest slope of the energy against the polarisation, with the whole crystal turning over at once. Real crystals switch at far lower fields, by moving the walls between domains, if they don't break down first.", "References were sought only in the crystal's primitive cell. An antipolar order that needs a larger cell wasn't tried, and could lie far lower, even below the crystal.", "The values leave out spin–orbit coupling.", "The remaining notes are on the crystal's structure and ground state.", "A real form can lie above another if it is made at high pressure or temperature. DFT can also misrank two forms, as r²SCAN puts rutile above anatase, and hcp Co above bcc.", "r²SCAN puts Cu's and Ag's filled d levels too high, so such a compound's gap is typically 0.6 to 1.1 eV too narrow, and can close.", "With spin–orbit coupling a gap in r²SCAN is usually too narrow, so it needn't be nearer the real one than the gap without."], "caution": "Some of these results are doubtful; see the notes after them.", "structure": {"cell": {"a": 6.919, "c": 8.551}, "sites": [["Ag", "9b", 0.0536, 0.4614, 0], ["S", "3a", 0, 0, 0.5562], ["I", "3a", 0, 0, 0.0146]], "relaxed_in": "r²SCAN", "starting_structure": "a measured one from the Crystallography Open Database"}, "values": {"spontaneous_polarisation_μC_per_cm2": 12.1, "switching_barrier_upper_bound_meV_per_atom": 10.2, "polar_well_depth_upper_bound_meV_per_atom": 10.2, "ideal_switching_field_upper_bound_MV_per_cm": 9.1, "its_components_along_the_axes_μC_per_cm2": {"c": -12.1}, "quanta_between_branches_μC_per_cm2": {"c": 116}, "shifts_along_the_polarisation_Å": {"Ag": 0.12, "S": -0.36, "I": 0.0}, "reference_band_gap_eV": 0.81, "reference_energy_above_the_crystal_meV_per_atom": 10.2, "reference_structure": {"space_group": "R32", "cell": {"a": 7.078, "c": 8.391}, "sites": [["Ag", "9d", 0.4217, 0, 0], ["S", "3b", 0, 0, 0.5], ["I", "3a", 0, 0, 0]]}}, "ground_state": {"method": "r²SCAN", "program": "dft", "energy_above_hull_meV_per_atom": 31, "magnetic_order": "none"}, "notes_on_the_results": {"notes": ["The path has a gap at every point that was calculated.", "Another reference, in space group Pm-3m, lies 40.1 meV per atom above the crystal. Its unrelaxed path's barrier is 40.1 meV per atom. It gives the same polarisation.", "The search went on to far references, which take a large shear, or a shift of over 1.2 Å for some atom or 0.56 Å as a root mean square. Their paths' values are printed only for comparison, since a real crystal may well not switch by so long a route.", "A far one, in space group P2/m, lies 59.8 meV per atom above the crystal. Its unrelaxed path's barrier is 203 meV per atom, and it carries 12.1 μC/cm².", "The remaining notes are on the crystal's structure and ground state.", "Another structure of this formula, one from the Materials Project in space group P2_1, lies 10 meV per atom below the crystal."]}, "run_times": {"this_property": ["r²SCAN relaxation, 5 runs (5 atoms): from 6 s (175 k-points, 2 steps) to 35 s (90 k-points, 14 steps) on 4 vCPUs (AMD EPYC), summing to 67 s.", "r²SCAN relaxation, 2 runs (5 atoms): 10 s (144 k-points, 7 steps) and 10 s (320 k-points, 2 steps) on 16 vCPUs (AMD EPYC).", "r²SCAN single point (5 atoms, 500 k-points): 7 s on 4 vCPUs (AMD EPYC).", "r²SCAN single point with band energies, 6 runs (5 atoms): from 4 s (5×5×5 k-mesh, bands at 36 k-points) to 16 s (168 k-points, bands at 37 k-points) on 4 vCPUs (AMD EPYC), summing to 53 s.", "r²SCAN single point with band energies (5 atoms, 168 k-points, bands at 500 k-points): 10 s on 16 vCPUs (AMD EPYC).", "r²SCAN single point with Berry-phase polarisation, 11 runs (5 atoms, 9×9×9 k-mesh): 5 to 26 s each on 4 vCPUs (AMD EPYC), summing to 3.4 min.", "r²SCAN single point with Berry-phase polarisation, 9 runs (5 atoms, 9×9×9 k-mesh): 13 to 29 s each on 16 vCPUs, summing to 2.9 min.", "Together these used 77 vCPU-minutes."]}}